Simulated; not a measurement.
{"formula": "SrCaMgSbAs", "space_group": "Cmc2_1", "property": "band gap", "method": {"name": "HSE06, without phonons or spin–orbit coupling, but for the values that name the coupling", "program": "dft", "known_error": "In our tests on 150 semiconductors to which it gave 1 to 4 eV, HSE06 missed the measured gap by 0.3 eV on average, and was up to about 1 eV too narrow in ionic ones."}, "notes": ["HSE06's band edges were sought on its k-mesh, at points where the ground state's bands lie at or near their edges, and where its own levels pointed to a narrower gap. So a place that symmetry doesn't fix is usually taken from those bands, and is only rough.", "The change that spin–orbit coupling makes to the gap is from HSE06 made self-consistent with it.", "In our tests on 16 gaps under 4 eV, HSE06 with the coupling was 0.2 eV narrower than measured on average, and it can be 1 eV narrower in an ionic crystal.", "Coordinates of k are in the reciprocal axes of the conventional cell."], "values": {"band_gap_eV": 1.61, "gap_type": "indirect", "valence_top_at": "Γ", "conduction_bottom_at": "zone-boundary point k = (0, 1, 0)", "least_direct_gap_eV": 2.04, "least_direct_gap_at": "near k = (0, 0.55, 0)", "band_gap_with_spin_orbit_eV": 1.49, "least_direct_gap_with_spin_orbit_eV": 1.91}, "structure": {"cell": {"a": 4.54, "b": 16.906, "c": 7.637}, "sites": [["Sr", "4a", 0, 0.0321, 0], ["Ca", "4a", 0, 0.1943, 0.3226], ["Mg", "4a", 0, 0.4042, 0.1439], ["Sb", "4a", 0, 0.181, 0.7362], ["As", "4a", 0, 0.4396, 0.7926]], "relaxed_in": "r²SCAN+rVV10", "starting_structure": "a calculated one from the Open Quantum Materials Database"}, "ground_state": {"method": "r²SCAN+rVV10", "program": "dft", "energy_above_hull_meV_per_atom": 74, "band_gap_eV": 1.38, "band_gap_with_spin_orbit_eV": 1.27, "magnetic_order": "none"}, "run_times": {"this_property": ["HSE06 single point with band energies, 2 runs (10 atoms): 25 s (48 k-points, bands at 2 k-points) and 29 s (36 k-points, bands at 1 k-point) on 16 vCPUs (Intel Xeon).", "HSE06+SOC single point with band energies (10 atoms, 36 k-points, bands at 1 k-point): 2.0 min on 32 vCPUs (Intel Xeon).", "Together these used 79 vCPU-minutes."]}}